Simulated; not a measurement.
{"material": "amorphous Ta₈₀Al₁₂Nb₈ oxide", "nominal_atomic_percent": {"Al": 3.55, "Nb": 2.37, "O": 70.41, "Ta": 23.67}, "how_its_cells_were_made": "The learned potential PET-MAD-S 1.6 cooled 6 melts of about 101 atoms (starting temperature 3900 to 4500 K) at 86 to 98 K/ps, with its pressure corrected to DFT's, to 45% of their starting temperature, and then to 300 K in a few ps. VASP, in r²SCAN+rVV10 without spin, then relaxed each glass's atoms and volume at 0 K. Springs kept the hot anions from pairing. So fast a quench leaves more disorder than a real glass has, and the composition may really crystallise or unmix.", "cell": "Number 5 of 6. One cell's values scatter about the glass's.", "atoms_in_the_cell": {"Al": 4, "Nb": 2, "O": 71, "Ta": 24}, "structure": {"method": "A learned potential's quench, last relaxed in r²SCAN+rVV10 by our DFT code.", "cubic_cell_side_angstrom": 11.465, "positions_angstrom": {"Al": [[1.4, 1.71, 9.15], [1.97, 4.04, 7.93], [3.96, 6.21, 0.58], [6.24, 10.89, 1.8]], "Nb": [[0.03, 5.61, 0.71], [7.95, 1.57, 9.43]], "O": [[0.04, 6.12, 5.91], [8.89, 5.07, 10.2], [2.04, 11.28, 1.65], [3.63, 4.91, 7.56], [1.86, 3.92, 6.17], [9.66, 9.0, 9.45], [9.88, 0.4, 7.24], [2.2, 1.74, 10.71], [4.95, 5.33, 4.73], [10.82, 0.83, 4.35], [3.38, 9.2, 3.03], [7.67, 3.86, 0.82], [11.21, 1.03, 1.24], [0.05, 10.37, 2.94], [10.47, 5.07, 3.68], [3.83, 5.93, 10.22], [10.19, 5.56, 7.96], [0.26, 0.41, 9.7], [0.84, 2.79, 3.74], [5.98, 3.64, 2.8], [6.51, 5.58, 10.08], [9.34, 8.47, 2.64], [8.18, 7.29, 7.39], [5.26, 7.39, 3.31], [4.3, 0.39, 9.17], [3.79, 5.1, 2.05], [9.57, 5.64, 1.19], [3.57, 9.67, 5.5], [1.26, 8.87, 0.94], [2.32, 2.06, 1.95], [0.04, 7.02, 10.69], [10.64, 3.31, 5.96], [6.96, 8.73, 9.53], [4.57, 11.02, 1.24], [6.65, 1.22, 8.12], [5.1, 3.05, 6.46], [7.61, 5.95, 2.87], [6.96, 1.01, 2.08], [7.21, 10.18, 0.56], [2.45, 8.41, 9.37], [8.81, 11.28, 9.73], [9.22, 6.97, 4.92], [5.78, 5.92, 0.97], [6.9, 1.85, 10.85], [10.04, 10.08, 0.37], [8.84, 2.98, 8.46], [4.6, 2.3, 0.7], [2.23, 10.6, 7.78], [6.0, 8.56, 5.79], [4.87, 9.28, 8.22], [0.4, 3.08, 8.57], [1.45, 5.52, 8.77], [8.18, 7.52, 0.21], [3.5, 3.03, 4.17], [6.04, 10.16, 3.39], [2.1, 0.28, 4.25], [2.83, 2.45, 8.3], [1.14, 1.02, 6.59], [11.23, 4.38, 10.79], [5.26, 3.39, 9.08], [10.49, 8.83, 6.87], [1.93, 5.2, 4.03], [5.65, 6.61, 7.75], [0.92, 4.34, 1.7], [3.0, 10.55, 10.91], [11.3, 7.12, 2.19], [7.81, 9.91, 7.33], [3.95, 7.98, 0.58], [9.63, 2.05, 10.66], [2.07, 6.13, 0.36], [4.17, 0.77, 6.44]], "Ta": [[8.2, 9.15, 10.82], [10.49, 0.48, 11.08], [3.21, 0.95, 0.55], [5.75, 5.56, 2.93], [9.9, 7.02, 6.65], [0.32, 4.55, 4.93], [3.04, 9.47, 1.23], [3.44, 10.07, 9.08], [10.19, 4.16, 9.15], [2.72, 11.26, 5.98], [7.73, 5.6, 0.1], [10.99, 9.1, 1.79], [0.86, 0.91, 2.93], [9.49, 10.09, 7.94], [6.38, 2.55, 1.3], [1.77, 6.8, 10.04], [10.92, 1.46, 6.05], [9.45, 6.59, 3.02], [6.5, 8.3, 7.59], [2.46, 3.86, 2.77], [4.8, 1.84, 8.04], [5.05, 5.28, 8.94], [4.93, 8.99, 4.23], [3.87, 4.14, 5.67]]}}, "density": {"method": "The volume that VASP's r²SCAN+rVV10 gave after the learned potential's quench.", "known_error": "It was 4% from the measured density (root mean square) in 45 oxide glasses and dense films.", "g_per_cm3": 6.36}, "thermal_conductivity": {"method": "Calculated by the harmonic theory of Allen and Feldman, in r²SCAN+rVV10 without spin, by our plane-wave PAW DFT code. That relaxed the cell's atoms again at its volume, to 0.003 eV/Å, and found its force constants by perturbation theory, at 500 eV and Γ. They were interpolated to 4×4×4 wavevectors, with the long-ranged forces of the Born charges. A mode's diffusivity sums its couplings to the others by the heat flux, and we gave that sum's delta function a Gaussian's standard deviation of 1.1 meV, which is four spacings of the lower half of the modes. The modes have Bose–Einstein statistics, and the structure is frozen at every temperature. Anharmonicity, the long free paths of sound waves, any electrons' heat and a film's interfaces are left out.", "known_error": "It usually reads low, and it failed its check on films. For about 55 bulk oxide glasses at room temperature, it gave a median 0.8 of the measured value, and 0.65 to 1.1 for eight in ten. About a quarter of those were measured as diffusivities, which we multiplied by our own heat capacities. For 19 oxide and nitride films the median was 0.8 too, but that range was 0.5 to 1.6, and it predicted the changes between one laboratory's films no better than assuming none. In–Zn and In–Ga–Zn oxides read 0.45 to 0.75, and no oxide of Hf or Zr could be checked. Other temperatures are nearly unchecked, and the cold values can be much lower still, as Si₃N₄'s was at 100 K.", "cautions": ["Some of these results are doubtful; see the notes after them."], "at_300_k_w_per_m_k": 0.63, "along_x_y_and_z_at_300_k_w_per_m_k": [0.61, 0.615, 0.663], "by_temperature_w_per_m_k": {"100 K": 0.335, "150 K": 0.447, "200 K": 0.527, "250 K": 0.586, "300 K": 0.63, "400 K": 0.688, "500 K": 0.724, "600 K": 0.746}, "notes_on_the_results": {"cautions": ["In this cell, some interpolated modes away from Γ are imaginary, and are left out."]}}, "dielectric_response": {"method": "Perturbation theory in r²SCAN+rVV10 by our DFT code, on a shifted 2×2×2 mesh, with the ions' part from the harmonic modes at Γ. One soft mode can dominate that part in a cell.", "known_error": "These weren't themselves checked against measurements. In 356 oxide cells both constants were a median 2% above those of a method in VASP, whose static constant erred by about 25% against measured oxides. That one was 1.6 to 1.8 times too high for five of nine films with much La or Zr, and only 0.4 to 0.6 of the four highest measured constants, those of Nb₂O₅, SrTa₂O₆, LaLuO₃ and a bismuth borate.", "electronic_dielectric_constant": 3.87, "static_dielectric_constant": 17.2, "mean_born_charges_e": {"Al": 3.31, "Nb": 5.75, "O": -2.42, "Ta": 6.12}}, "run_times": ["r²SCAN+rVV10 relaxation, perturbation theory with a field and Allen–Feldman sums in our DFT code (101 atoms): 750 s on 16 vCPUs (AMD EPYC)."]}